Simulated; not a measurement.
{"formula": "LiBeSb", "space_group": "P6_3mc", "property": "orbital make-up of the electronic states", "method": {"name": "r²SCAN, with Löwdin's projections of the states", "program": "our DFT code", "known_error": "In our tests on 61 crystals, our DFT code and VASP agreed within 0.05 eV on a centre and 1 point on a share nine times in ten, but another choice of orbitals often changes a share by 10 to 60% of itself, and typically moves a centre by 0.1 eV, or by 0.3 for an early metal's d and 0.7 for a metal's p."}, "notes": ["Our DFT code projects the states on free atoms' orbitals, made orthogonal by Löwdin's method, and our own script averages over energy, so counts and shares are approximate.", "A shell's centre is the mean energy of the middle 80% of its filled states, over all its element's atoms, and its marks are the means around their 10% and 90% points. Its count includes its share of the bonds, so a formally empty shell has one too.", "Energies are from the valence-band top, and states are counted down to −17 eV. A shell may have gaps between its marks, so its centre is a mean and needn't be a level. Weight in a distant band can pull a mark far out, and the centre too.", "The shares of the highest filled and the lowest empty state are means over any states that are degenerate with them. Those within 0.3 eV can differ, since a flatter band nearby can outweigh that state.", "These states are calculated without spin–orbit coupling, which would split Sb 5p.", "The remaining notes are on the crystal's structure and ground state.", "A real form can lie above another if it is made at high pressure or temperature. DFT can also misrank two forms, as r²SCAN puts rutile above anatase, and hcp Co above bcc.", "With spin–orbit coupling a gap in r²SCAN is usually too narrow, so it needn't be nearer the real one than the gap without."], "caution": "Some of these results are doubtful; see the notes after them.", "structure": {"cell": {"a": 4.162, "c": 6.768}, "sites": [["Li", "2a", 0, 0, 0], ["Be", "2b", "1/3", "2/3", 0.1484], ["Sb", "2b", "1/3", "2/3", 0.7649]], "relaxed_in": "r²SCAN", "starting_structure": "a measured one from the Crystallography Open Database"}, "values": {"filled_shells": {"Sb 5s": {"electrons_per_atom": 1.3, "centre_eV": -10.13, "lower_mark_eV": -11.1, "upper_mark_eV": -6.5}, "Sb 5p": {"electrons_per_atom": 3.7, "centre_eV": -3.41, "lower_mark_eV": -5.7, "upper_mark_eV": -1.4}}, "shares_within_0.3_eV_of_the_valence_band_top_percent": {"Sb 5p": 85, "the rest": 15}, "shares_within_0.3_eV_of_the_conduction_band_bottom_percent": {"Sb 5s": 11, "Sb 5p": 8, "the rest": 81}, "shares_of_the_highest_filled_state_percent": {"Sb 5p": 85, "the rest": 15}, "shares_of_the_lowest_empty_state_percent": {"Sb 5s": 12, "Sb 5p": 6, "the rest": 82}}, "ground_state": {"method": "r²SCAN", "program": "our DFT code", "energy_above_hull_meV_per_atom": 15, "magnetic_order": "none"}, "notes_on_the_results": {"notes": ["The rest of the states lies in shells that aren't named, such as most elements' outer s, or in no orbital, as between the atoms. At the conduction-band bottom it is so large that the named shells are a poor description. Most metals' empty p shells aren't projected on, so their neighbours' counts and shares take in part of that weight.", "The remaining notes are on the crystal's structure and ground state.", "The crystal lies 15 meV per atom above another structure of this formula, one from the Materials Project in space group F-43m.", "Without spin–orbit coupling, a narrow gap in r²SCAN of a compound of Sb, Te, Hg or Tl can be too wide as well as too narrow."]}, "run_times": {"this_property": ["Our DFT code, r²SCAN single point with density of states (6 atoms, 196 k-points, 1,800-point k-mesh for the density of states): 15 s on 4 vCPUs (AMD EPYC)."]}}